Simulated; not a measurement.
{"formula": "Ca2CoIrO6", "space_group": "P2_1/c", "property": "magnetic ordering temperature, exchange couplings and magnons", "method": {"name": "r²SCAN linear response, with a classical Monte Carlo", "program": "The DFT code and UppASD 6.0.2"}, "notes": ["These values belong to the calculated collinear order, which may well not be the real one, and another order would have others.", "The spins are turned slightly, with all the electrons free to relax, and the energy is mapped on E = −Σ J e·e over pairs of unit vectors, so a positive J favours parallel spins.", "The response leaves out the U with which the crystal was relaxed.", "The model leaves out anisotropy, which can hold a collinear order against a small gain.", "The Curie–Weiss temperature is much rougher than an ordering temperature, and can have the wrong sign where couplings compete.", "A coupling's neighbours are the number of such pairs that an atom of its first site has, on average.", "An element's sites are numbered as they come in the structure.", "The values leave out spin–orbit coupling.", "The remaining notes are on the crystal's structure and ground state.", "With spin–orbit coupling a gap in r²SCAN+U is usually too narrow, so it needn't be nearer the real one than the gap without.", "The magnetic orders were compared without spin–orbit coupling, which is strong on Ir, and can change which is lowest.", "r²SCAN+U can choose the wrong magnetic order, or give one to a crystal that really has none."], "caution": "Some of these results are doubtful; see the notes after them.", "structure": {"cell": {"a": 5.358, "b": 5.574, "c": 9.347, "beta": 124.7}, "sites": [["Ca", "4e", 0.2328, 0.0605, 0.7482], ["Co", "2a", 0, 0, 0], ["Ir", "2d", 0.5, 0, 0.5], ["O", "4e", 0.1616, 0.1919, 0.4542], ["O", "4e", 0.2612, 0.7111, 0.4482], ["O", "4e", 0.3517, 0.0298, 0.2575]], "relaxed_in": "r²SCAN+U (U = 2.3 eV on Co)", "starting_structure": "a calculated one from the Materials Project"}, "values": {"neel_temperature_K": 95, "mean_field_temperature_K": 176, "curie_weiss_temperature_K": -25, "model_keeps_the_order": false, "magnon_bandwidth_meV": null, "mean_spins_with_what_they_induce_μB": {"Co": 3.08, "Ir": 2.56}, "chief_couplings": [{"pair": "Co–Ir", "distance_Å": 3.84, "neighbours": 1, "spins": "parallel", "J_meV": 5.8}, {"pair": "Co–Ir", "distance_Å": 3.84, "neighbours": 1, "spins": "opposed", "J_meV": -2.7}, {"pair": "Co–Ir", "distance_Å": 3.87, "neighbours": 2, "spins": "parallel", "J_meV": 13.4}, {"pair": "Co–Ir", "distance_Å": 3.87, "neighbours": 2, "spins": "opposed", "J_meV": -7.9}, {"pair": "Ir–Ir", "distance_Å": 5.44, "neighbours": 2, "spins": "parallel", "J_meV": 1.7}, {"pair": "Ir–Ir", "distance_Å": 5.44, "neighbours": 2, "spins": "opposed", "J_meV": 1.3}, {"pair": "Ir–Ir", "distance_Å": 5.46, "neighbours": 2, "spins": "parallel", "J_meV": 1.4}, {"pair": "Ir–Ir", "distance_Å": 5.46, "neighbours": 2, "spins": "opposed", "J_meV": 0.7}, {"pair": "Ir–Ir", "distance_Å": 5.57, "neighbours": 2, "spins": "opposed", "J_meV": -5.9}, {"pair": "Co–Co", "distance_Å": 7.68, "neighbours": 2, "spins": "opposed", "J_meV": -2.3}, {"pair": "Co–Co", "distance_Å": 7.73, "neighbours": 2, "spins": "parallel", "J_meV": -4.9}, {"pair": "Co–Co", "distance_Å": 7.73, "neighbours": 2, "spins": "parallel", "J_meV": -2.4}]}, "ground_state": {"method": "r²SCAN+U", "program": "dft", "energy_above_hull_meV_per_atom": 7, "magnetic_order": "antiferromagnetic"}, "notes_on_the_results": {"notes": ["In this calculation it is an insulator, with a gap of 0.39 eV. That is judged on a k-mesh, between whose points so narrow a gap may close. The moments on O1 (0.26 μB) and O3 (0.21 μB) count as induced, and not as spins. Induced moments are by Hirshfeld's partitioning.", "All of one atom's couplings add up to: Co +43.1, Ir +66.2 meV. In such a sum each counts as positive where it favours this order. The model fades them out between 7 and 14 Å, and each sum is of the faded ones, though the chief couplings are given whole. Pairs that the crystal's symmetry relates have different couplings in this order, which no Heisenberg model on a rigid lattice would give. The couplings are therefore averaged for all but the magnons, and then add up to: Co +33.0, Ir +55.1 meV. In the model, parallel spins lie 24 meV per spin above this order, with the structure held.", "Cooling periodic samples in UppASD finds nothing that counts as another order, but minimising the model's energy in our own scripts finds a coplanar state, such as a spiral, 0.05 meV per spin below this order. That gain is 0.2% of that state's energy. In that state the Co–Ir pairs at 3.84 Å that are opposed in this order have a mean cosine of 0.00, and the Ir–Ir pairs at 5.44 Å that are opposed in this order have a mean cosine of +0.08.", "In a classical Monte Carlo (UppASD) a sample that wasn't shaped for the lower state orders at 95 K, against 176 K in mean field. That state isn't the collinear order that was calculated, but is nearly level with it and has no net moment either, so those temperatures are taken for the crystal's.", "The response is on a k-mesh of 60 points, with a smearing of 0.05 eV.", "Moments on 4d and 5d elements, here Ir, often shrink when they're turned far, which this model leaves out.", "With the same couplings, quantum spins that all had one S would have mean-field and Curie–Weiss temperatures (S + 1)/S times as large as these classical ones. But the model's moments differ in size, and if the real spins do too, no such factor holds.", "The remaining notes are on the crystal's structure and ground state.", "In its magnetic order, a distortion shifts atoms by up to 0.02 Å, which is averaged out in the structure that is given.", "The ground state's band edges weren't searched for again with spin–orbit coupling, so its gap with that may be too wide.", "The crystal has moments on Ir, which has no U, and in our tests on such compounds the gap in r²SCAN+U was typically a third of HSE06's."]}, "run_times": {"this_property": ["r²SCAN single point (40 atoms, 32 k-points, spin-polarised, light settings): 60 s on 16 vCPUs (AMD EPYC).", "r²SCAN single point with exchange couplings (40 atoms, 60 k-points, spin-polarised): 24 min on 16 vCPUs (Intel Xeon).", "UppASD, classical Heisenberg Monte Carlo temperature scan with the model's ground state and spin waves (8 spins and 792 couplings per cell, supercells of some thousands of spins): 2.4 min on 2 vCPUs (AMD EPYC).", "Together these used 6.7 vCPU-hours."]}}